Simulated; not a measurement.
{"formula": "Ca2HfZrO6", "space_group": "P2_1/c", "property": "point defect", "of": {"defect": "V on Hf's site"}, "method": {"name": "r²SCAN supercell at one k-point, searched from several starting structures in PBEsol, relaxed in VASP, given its energies by single points in our DFT code, corrected for its size, and set against HSE06's band edges", "program": "VASP 6.6.1 for the supercells' structures, with our DFT code for their energies, our DFT code for the band edges and the permittivity, and pydefect 0.10.1 for the correction", "known_error": "Twenty-nine levels of Ti to Cu, nearly all in tetrahedral semiconductors, were 0.2 eV from measured ones on average, but both in gaps of over 3.5 eV were 0.8 too high; formation energies were 0.5 eV off for Schottky and Frenkel pairs, nearly all in halides, and a like calculation of neutral oxygen vacancies was 0.8 eV off. All those tests but the oxygen vacancies' had VASP's energies for the supercells, and not our DFT code's. The cells weren't relaxed again in our DFT code, which would usually change the energies only slightly. A capture's relaxation and emission peak are more sensitive to that."}, "notes": ["Charges from +1 to −3 were calculated, in a supercell of 80 atoms whose images lie 11.1 Å apart. There, at one mean-value k-point, away from Γ, VASP relaxed 25 defect structures with PBEsol, and then, with r²SCAN, the best at each charge that the defect held. A relaxation stops, often at its first step in the second functional, once it is predicted to gain under 4 meV more in the first or 8 meV in the second, and that gain is counted. One that runs out of steps may have up to 50 meV left. The size correction (after Kumagai and Oba) uses a static permittivity of 27 to 45 by axis.", "Where V has a partly filled d or f shell, its levels are less sure, since r²SCAN misplaces such a shell.", "The remaining notes are on the crystal's structure and ground state.", "The gap in r²SCAN is typically 20 to 30% too narrow, by our tests."], "caution": "Some of these results are doubtful; see the notes after them.", "values": {"host_band_gap_eV": 5.86, "stable_charges": [1, 0, -1, -2], "transition_levels": [{"charges": "+1/0", "above_valence_band_eV": 2.75, "below_conduction_band_eV": 3.1}, {"charges": "0/-1", "above_valence_band_eV": 3.43, "below_conduction_band_eV": 2.42}, {"charges": "-1/-2", "above_valence_band_eV": 4.55, "below_conduction_band_eV": 1.3}], "formation_energy_with_fermi_level_at_valence_band_top_eV": {"+1": -2.16, "0": 0.6, "-1": 4.03, "-2": 8.58}, "formation_energy_with_fermi_level_in_mid_gap_eV": 0.6, "growth_for_these_energies": {"favours_the_defect": "most", "chemical_potentials_from_elements_at_0_K_eV": {"V": -2.25, "Hf": -5.41}, "in_equilibrium_with": ["solid CaHfO₃ from the Materials Project", "solid CaVO₃ from the Materials Project"]}, "unpaired_electrons": {"+1": 0, "0": 1, "-1": 2, "-2": 3}, "capture_of_a_carrier": {"charge_before": 1, "captures": "electron", "zero_phonon_line_eV": 3.1, "relaxation_energy_eV": 0.91, "mean_phonon_energy_meV": 80, "huang_rhys_factor": 11.3, "classical_barrier_to_nonradiative_capture_eV": 1.33, "emission_peak_if_radiative_eV": 2.2, "emission_width_at_300_K_eV": 0.66}}, "structure": {"cell": {"a": 5.567, "b": 5.753, "c": 9.737, "beta": 124.85}, "sites": [["Ca", "4e", 0.2367, 0.051, 0.7501], ["Hf", "2a", 0, 0, 0], ["Zr", "2d", 0.5, 0, 0.5], ["O", "4e", 0.1407, 0.2016, 0.4436], ["O", "4e", 0.2449, 0.6998, 0.444], ["O", "4e", 0.3549, 0.0401, 0.2489]], "relaxed_in": "r²SCAN", "starting_structure": "a calculated one from the Alexandria database"}, "ground_state": {"method": "r²SCAN", "program": "our DFT code", "energy_above_hull_meV_per_atom": 0, "magnetic_order": "none"}, "notes_on_the_results": {"notes": ["Aligned by the mean electrostatic potential, HSE06's valence-band top lies 0.73 eV below r²SCAN's, and its conduction-band bottom 0.33 eV above r²SCAN's, whose gap is 4.79 eV with the supercell's settings. These values leave out spin–orbit coupling, which narrows the ground state's gap by 0.03 eV. Unless it is said below, a deep level stays put while those edges move, so its depth changes by that edge's shift.", "The formation energies and levels are from single points in our DFT code with r²SCAN, at the same k-point, on the structures that VASP relaxed: the perfect cell's and the defect's at charges of +1, 0, −1, −2 and −3. The elements' energies are our DFT code's too, as the chemical potentials are. The structures, the spins, the orbitals that decide which states count and the relaxation that follows a capture are VASP's. So are r²SCAN's own gap and band edges above, and the energy by which the perfect crystal traps a carrier, which therefore compares only roughly with the energies here.", "At a charge of +1, it has 6 O at 1.91 to 1.96 Å, where Hf had 6 O at 2.08 Å. At a charge of 0, with one unpaired electron and 88% of the atoms' spin on one V, it has 6 O at 1.90 to 2.02 Å, where Hf had 6 O at 2.08 Å. At a charge of −1, with two unpaired electrons and 95% of the atoms' spin on one V, it has 6 O at 2.05 Å, where Hf had 6 O at 2.08 Å. At a charge of −2, with three unpaired electrons and 91% of the atoms' spin on one V, it has 6 O at 2.11 Å, where Hf had 6 O at 2.08 Å.", "At a charge of +1 the defect can capture an electron from the conduction-band bottom, which frees 3.10 eV. The atoms then move, by 1.2 amu^½ Å in mass-weighted distance, and give 0.91 eV to phonons, so the emission peaks at 2.20 eV. Of that relaxation, 0.39 eV is the correction for the cell's size, mostly for the ions' polarisation beyond it. The motion and its forces are only those within the cell. By the forces that set off that motion, the phonons' mean energy is 80 meV, and so the Huang–Rhys factor is 11. That makes the band 0.63 eV wide at half its height in the cold, and 0.66 eV at 300 K. The two states' parabolas cross 1.3 eV up, which is the classical barrier to capture without light. Any error in HSE06's gap passes into these energies. Stiff modes rule the phonons' mean energy, so the Huang–Rhys factor is a lower bound. This isn't the light of a transition within V's own d or f shells, which wasn't calculated. The electron is taken from its band's edge, though by this method it first traps itself in this crystal, by 0.20 eV, which would lower the zero-phonon line by as much. In our tests in GaN, this method's emission peaks were 0.15 to 0.9 eV too low.", "With the Fermi level at the valence-band top, the formation energy is 16.24 eV at a charge of −3. By these runs that charge is never stable, and in a larger cell the defect may not keep it.", "O₂ is taken as no richer than at 1000 K and 1 bar, and all else is at 0 K. With the Fermi level less than 2.16 eV above the valence-band top, or less than 1.83 eV below the conduction-band bottom, its energy is below zero, so it would form until it had pushed the Fermi level back.", "Only the nearest neighbours are listed, so longer bonds may be left out. HSE06 often makes so wide a gap too narrow, by a few tenths of an eV or, in the widest, by over 2 eV, so levels may lie further from one edge or both than is given, and one just inside the true gap may be missed. The edges' error also passes into the formation energies of charged states, and of those with a shallow or localised carrier."]}, "run_times": {"this_property": ["Our DFT code, r²SCAN single point (20 atoms, 36 k-points): 16 s on 4 vCPUs (Intel Xeon).", "Our DFT code, HSE06 single point with band energies (20 atoms, 24 k-points, bands at 3 k-points): 71 s on 16 vCPUs (AMD EPYC).", "Our DFT code, r²SCAN single point with band energies (20 atoms, 72 k-points, bands at 4 k-points): 28 s on 4 vCPUs (Intel Xeon).", "Our DFT code, r²SCAN DFPT Γ-point phonons, permittivity and Born charges with their ground state (20 atoms, 36 k-points, further k-points of its own for the field's response): 61 s on 16 vCPUs (AMD EPYC).", "pydefect, finite-size charge corrections, 28 runs: 1 to 3 s each on 4 vCPUs (AMD EPYC), summing to 62 s.", "Our DFT code, r²SCAN single point, 6 runs (80 atoms, 1 k-point): from 23 s to 3.0 min (spin-polarised, charged cell) on 4 vCPUs (Intel Xeon), summing to 8.4 min.", "Its runs, timed or not, include those on the perfect crystal, and any on an element, but not those behind its hull of competing phases."]}}